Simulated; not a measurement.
{"formula": "CaZnSi2O6", "space_group": "C2/c", "property": "shifts of the vibrations at Γ with pressure", "method": {"name": "harmonic modes at Γ, from force constants by perturbation theory in r²SCAN, in cells with 2% less and more volume, with the shape and atoms relaxed", "program": "The DFT code, with our own scripts for the modes and their slopes", "known_error": "In our tests on 14 insulators without moments, half of 62 measured slopes, all under 10 cm⁻¹ per GPa, were met within 0.4, and nine in ten within 1.1."}, "notes": ["A Grüneisen parameter is −d ln ν/d ln V, and a slope is that times the frequency over the bulk modulus, both at zero pressure and 0 K.", "In our tests, two codes' Grüneisen parameters differed by up to 0.15 for lines above 170 cm⁻¹, and mostly by up to 0.4 for those from 90 to 150, and none under 90 was compared. For a line near 90 cm⁻¹ that pressure softens fast, they were −5.9 and −4.4.", "Polar modes are taken at their transverse frequencies.", "The cell's angles change too, so the axes' changes needn't add up to the volume's.", "The remaining notes are on the crystal's structure and ground state.", "The gap in r²SCAN is typically 20 to 30% too narrow, by our tests."], "structure": {"cell": {"a": 9.815, "b": 8.95, "c": 5.256, "beta": 105.93}, "sites": [["Ca", "4e", 0, 0.2009, 0.25], ["Zn", "4e", 0, 0.5943, 0.25], ["Si", "8f", 0.2136, 0.0927, 0.7699], ["O", "8f", 0.1164, 0.4111, 0.1439], ["O", "8f", 0.1396, 0.2492, 0.6775], ["O", "8f", 0.1499, 0.0186, 0.005]], "relaxed_in": "r²SCAN", "starting_structure": "a measured one from the Crystallography Open Database"}, "values": {"highest_mode_slope_cm-1_per_GPa": 5.5, "highest_mode_gruneisen_parameter": 0.59, "least_gruneisen_parameter_of_modes_from_50_cm-1": 0.19, "modes": [{"frequency_cm-1": 107, "symmetry": "Bg", "allowed_in": "Raman", "gruneisen_parameter": 2.1, "slope_cm-1_per_GPa": 2.0, "kinetic_energy_and_motion": "Ca 67%"}, {"frequency_cm-1": 120, "symmetry": "Bu", "allowed_in": "infrared", "gruneisen_parameter": 0.3, "slope_cm-1_per_GPa": 0.3, "kinetic_energy_and_motion": "Ca 53%, Zn 23%, O 21%"}, {"frequency_cm-1": 130, "symmetry": "Ag", "allowed_in": "Raman", "gruneisen_parameter": 3.1, "slope_cm-1_per_GPa": 3.5, "kinetic_energy_and_motion": "O 71%, Si 27%"}, {"frequency_cm-1": 136, "symmetry": "Bg", "allowed_in": "Raman", "gruneisen_parameter": 2.0, "slope_cm-1_per_GPa": 2.4, "kinetic_energy_and_motion": "Zn 81%"}, {"frequency_cm-1": 149, "symmetry": "Bu", "allowed_in": "infrared", "gruneisen_parameter": 3.9, "slope_cm-1_per_GPa": 5.1, "kinetic_energy_and_motion": "O 48%, Zn 27%, Si 17%"}, {"frequency_cm-1": 153, "symmetry": "Bg", "allowed_in": "Raman", "gruneisen_parameter": 1.3, "slope_cm-1_per_GPa": 1.8, "kinetic_energy_and_motion": "O 71%, Si 19%"}, {"frequency_cm-1": 157, "symmetry": "Ag", "allowed_in": "Raman", "gruneisen_parameter": 1.5, "slope_cm-1_per_GPa": 2.1, "kinetic_energy_and_motion": "Zn 84%"}, {"frequency_cm-1": 164, "symmetry": "Au", "allowed_in": "infrared", "gruneisen_parameter": 1.0, "slope_cm-1_per_GPa": 1.5, "kinetic_energy_and_motion": "Zn 52%, O 36%"}, {"frequency_cm-1": 169, "symmetry": "Ag", "allowed_in": "Raman", "gruneisen_parameter": 1.2, "slope_cm-1_per_GPa": 1.8, "kinetic_energy_and_motion": "Ca 58%, O 24%"}, {"frequency_cm-1": 181, "symmetry": "Bg", "allowed_in": "Raman", "gruneisen_parameter": 1.68, "slope_cm-1_per_GPa": 2.7, "kinetic_energy_and_motion": "Ca 39%, Zn 33%, O 22%"}, {"frequency_cm-1": 206, "symmetry": "Bu", "allowed_in": "infrared", "gruneisen_parameter": 3.05, "slope_cm-1_per_GPa": 5.6, "kinetic_energy_and_motion": "O 60%, Zn 35%"}, {"frequency_cm-1": 218, "symmetry": "Au", "allowed_in": "infrared", "gruneisen_parameter": 2.12, "slope_cm-1_per_GPa": 4.1, "kinetic_energy_and_motion": "Ca 75%"}, {"frequency_cm-1": 218, "symmetry": "Bg", "allowed_in": "Raman", "gruneisen_parameter": 0.77, "slope_cm-1_per_GPa": 1.5, "kinetic_energy_and_motion": "Zn 52%, Ca 19%, O 17%"}, {"frequency_cm-1": 218, "symmetry": "Bu", "allowed_in": "infrared", "gruneisen_parameter": 0.74, "slope_cm-1_per_GPa": 1.4, "kinetic_energy_and_motion": "Zn 51%, Ca 25%, O 22%"}, {"frequency_cm-1": 236, "symmetry": "Ag", "allowed_in": "Raman", "gruneisen_parameter": 1.0, "slope_cm-1_per_GPa": 2.1, "kinetic_energy_and_motion": "O 67%, Si 28%"}, {"frequency_cm-1": 250, "symmetry": "Au", "allowed_in": "infrared", "gruneisen_parameter": 2.54, "slope_cm-1_per_GPa": 5.7, "kinetic_energy_and_motion": "O 71%, Zn 20%"}, {"frequency_cm-1": 266, "symmetry": "Bu", "allowed_in": "infrared", "gruneisen_parameter": 1.16, "slope_cm-1_per_GPa": 2.7, "kinetic_energy_and_motion": "O 72%, Ca 21%"}, {"frequency_cm-1": 270, "symmetry": "Ag", "allowed_in": "Raman", "gruneisen_parameter": 1.97, "slope_cm-1_per_GPa": 4.7, "kinetic_energy_and_motion": "O 58%, Ca 18%, Si 17%"}, {"frequency_cm-1": 281, "symmetry": "Bg", "allowed_in": "Raman", "gruneisen_parameter": 1.79, "slope_cm-1_per_GPa": 4.5, "kinetic_energy_and_motion": "O 50%, Ca 35%"}, {"frequency_cm-1": 298, "symmetry": "Bu", "allowed_in": "infrared", "gruneisen_parameter": 0.84, "slope_cm-1_per_GPa": 2.2, "kinetic_energy_and_motion": "Ca 48%, O 39%"}, {"frequency_cm-1": 300, "symmetry": "Au", "allowed_in": "infrared", "gruneisen_parameter": 0.64, "slope_cm-1_per_GPa": 1.7, "kinetic_energy_and_motion": "O 87%"}, {"frequency_cm-1": 306, "symmetry": "Bg", "allowed_in": "Raman", "gruneisen_parameter": 0.9, "slope_cm-1_per_GPa": 2.5, "kinetic_energy_and_motion": "O 92%"}, {"frequency_cm-1": 312, "symmetry": "Ag", "allowed_in": "Raman", "gruneisen_parameter": 1.22, "slope_cm-1_per_GPa": 3.4, "kinetic_energy_and_motion": "O 86%"}, {"frequency_cm-1": 326, "symmetry": "Ag", "allowed_in": "Raman", "gruneisen_parameter": 1.14, "slope_cm-1_per_GPa": 3.3, "kinetic_energy_and_motion": "O 86%"}, {"frequency_cm-1": 338, "symmetry": "Bu", "allowed_in": "infrared", "gruneisen_parameter": 1.19, "slope_cm-1_per_GPa": 3.6, "kinetic_energy_and_motion": "O 72%, Si 18%"}, {"frequency_cm-1": 345, "symmetry": "Bg", "allowed_in": "Raman", "gruneisen_parameter": 1.08, "slope_cm-1_per_GPa": 3.3, "kinetic_energy_and_motion": "O 82%"}, {"frequency_cm-1": 364, "symmetry": "Au", "allowed_in": "infrared", "gruneisen_parameter": 0.39, "slope_cm-1_per_GPa": 1.3, "kinetic_energy_and_motion": "O 99%"}, {"frequency_cm-1": 373, "symmetry": "Ag", "allowed_in": "Raman", "gruneisen_parameter": 0.83, "slope_cm-1_per_GPa": 2.8, "kinetic_energy_and_motion": "O 84%"}, {"frequency_cm-1": 379, "symmetry": "Bg", "allowed_in": "Raman", "gruneisen_parameter": 0.51, "slope_cm-1_per_GPa": 1.7, "kinetic_energy_and_motion": "O 74%, Si 15%"}, {"frequency_cm-1": 393, "symmetry": "Bu", "allowed_in": "infrared", "gruneisen_parameter": 0.54, "slope_cm-1_per_GPa": 1.9, "kinetic_energy_and_motion": "O 91%"}, {"frequency_cm-1": 407, "symmetry": "Au", "allowed_in": "infrared", "gruneisen_parameter": 0.74, "slope_cm-1_per_GPa": 2.7, "kinetic_energy_and_motion": "O 67%, Si 26%"}, {"frequency_cm-1": 435, "symmetry": "Bg", "allowed_in": "Raman", "gruneisen_parameter": 0.41, "slope_cm-1_per_GPa": 1.6, "kinetic_energy_and_motion": "O 65%, Si 31%"}, {"frequency_cm-1": 437, "symmetry": "Bu", "allowed_in": "infrared", "gruneisen_parameter": 0.27, "slope_cm-1_per_GPa": 1.0, "kinetic_energy_and_motion": "O 69%, Si 31%"}, {"frequency_cm-1": 452, "symmetry": "Au", "allowed_in": "infrared", "gruneisen_parameter": 0.46, "slope_cm-1_per_GPa": 1.9, "kinetic_energy_and_motion": "O 69%, Si 30%"}, {"frequency_cm-1": 488, "symmetry": "Bu", "allowed_in": "infrared", "gruneisen_parameter": 0.26, "slope_cm-1_per_GPa": 1.1, "kinetic_energy_and_motion": "O 67%, Si 31%"}, {"frequency_cm-1": 495, "symmetry": "Ag", "allowed_in": "Raman", "gruneisen_parameter": 0.37, "slope_cm-1_per_GPa": 1.6, "kinetic_energy_and_motion": "O 75%, Si 25%"}, {"frequency_cm-1": 495, "symmetry": "Au", "allowed_in": "infrared", "gruneisen_parameter": 0.63, "slope_cm-1_per_GPa": 2.8, "kinetic_energy_and_motion": "O 81%, Si 19%"}, {"frequency_cm-1": 500, "symmetry": "Bg", "allowed_in": "Raman", "gruneisen_parameter": 0.57, "slope_cm-1_per_GPa": 2.5, "kinetic_energy_and_motion": "O 98%"}, {"frequency_cm-1": 504, "symmetry": "Au", "allowed_in": "infrared", "gruneisen_parameter": 0.61, "slope_cm-1_per_GPa": 2.7, "kinetic_energy_and_motion": "O 97%"}, {"frequency_cm-1": 518, "symmetry": "Ag", "allowed_in": "Raman", "gruneisen_parameter": 0.42, "slope_cm-1_per_GPa": 1.9, "kinetic_energy_and_motion": "O 69%, Si 30%"}, {"frequency_cm-1": 544, "symmetry": "Bg", "allowed_in": "Raman", "gruneisen_parameter": 0.56, "slope_cm-1_per_GPa": 2.7, "kinetic_energy_and_motion": "O 72%, Si 23%"}, {"frequency_cm-1": 619, "symmetry": "Bu", "allowed_in": "infrared", "gruneisen_parameter": 0.53, "slope_cm-1_per_GPa": 3.0, "kinetic_energy_and_motion": "O 64%, Si 35%"}, {"frequency_cm-1": 658, "symmetry": "Ag", "allowed_in": "Raman", "gruneisen_parameter": 0.59, "slope_cm-1_per_GPa": 3.5, "kinetic_energy_and_motion": "O 69%, Si 29%"}, {"frequency_cm-1": 676, "symmetry": "Au", "allowed_in": "infrared", "gruneisen_parameter": 0.19, "slope_cm-1_per_GPa": 1.1, "kinetic_energy_and_motion": "Si 85%; stretches Si–O"}, {"frequency_cm-1": 708, "symmetry": "Bg", "allowed_in": "Raman", "gruneisen_parameter": 0.39, "slope_cm-1_per_GPa": 2.5, "kinetic_energy_and_motion": "Si 80%, O 20%; stretches Si–O"}, {"frequency_cm-1": 864, "symmetry": "Bu", "allowed_in": "infrared", "gruneisen_parameter": 0.28, "slope_cm-1_per_GPa": 2.2, "kinetic_energy_and_motion": "O 80%, Si 20%; stretches Si–O"}, {"frequency_cm-1": 866, "symmetry": "Ag", "allowed_in": "Raman", "gruneisen_parameter": 0.28, "slope_cm-1_per_GPa": 2.1, "kinetic_energy_and_motion": "O 80%, Si 20%; stretches Si–O"}, {"frequency_cm-1": 894, "symmetry": "Au", "allowed_in": "infrared", "gruneisen_parameter": 0.8, "slope_cm-1_per_GPa": 6.4, "kinetic_energy_and_motion": "O 80%, Si 20%; stretches Si–O"}, {"frequency_cm-1": 895, "symmetry": "Bg", "allowed_in": "Raman", "gruneisen_parameter": 0.7, "slope_cm-1_per_GPa": 5.6, "kinetic_energy_and_motion": "O 81%, Si 19%; stretches Si–O"}, {"frequency_cm-1": 950, "symmetry": "Bu", "allowed_in": "infrared", "gruneisen_parameter": 0.68, "slope_cm-1_per_GPa": 5.8, "kinetic_energy_and_motion": "O 64%, Si 35%; stretches Si–O"}, {"frequency_cm-1": 961, "symmetry": "Au", "allowed_in": "infrared", "gruneisen_parameter": 0.27, "slope_cm-1_per_GPa": 2.3, "kinetic_energy_and_motion": "O 89%; stretches Si–O"}, {"frequency_cm-1": 971, "symmetry": "Bg", "allowed_in": "Raman", "gruneisen_parameter": 0.27, "slope_cm-1_per_GPa": 2.3, "kinetic_energy_and_motion": "O 85%, Si 15%; stretches Si–O"}, {"frequency_cm-1": 1009, "symmetry": "Ag", "allowed_in": "Raman", "gruneisen_parameter": 0.57, "slope_cm-1_per_GPa": 5.1, "kinetic_energy_and_motion": "O 70%, Si 30%; stretches Si–O"}, {"frequency_cm-1": 1022, "symmetry": "Ag", "allowed_in": "Raman", "gruneisen_parameter": 0.68, "slope_cm-1_per_GPa": 6.2, "kinetic_energy_and_motion": "O 54%, Si 45%; stretches Si–O"}, {"frequency_cm-1": 1029, "symmetry": "Bg", "allowed_in": "Raman", "gruneisen_parameter": 0.63, "slope_cm-1_per_GPa": 5.8, "kinetic_energy_and_motion": "O 56%, Si 44%; stretches Si–O"}, {"frequency_cm-1": 1035, "symmetry": "Bu", "allowed_in": "infrared", "gruneisen_parameter": 0.59, "slope_cm-1_per_GPa": 5.4, "kinetic_energy_and_motion": "O 57%, Si 43%; stretches Si–O"}, {"frequency_cm-1": 1051, "symmetry": "Au", "allowed_in": "infrared", "gruneisen_parameter": 0.59, "slope_cm-1_per_GPa": 5.5, "kinetic_energy_and_motion": "O 57%, Si 43%; stretches Si–O"}], "bulk_modulus_GPa": 112, "percent_change_of_axes_for_1_percent_of_volume": {"a": 0.34, "b": 0.43, "c": 0.34}}, "measured": ["Measured: bulk modulus 109.6 GPa (single crystal, high-pressure single-crystal X-ray diffraction)."], "ground_state": {"method": "r²SCAN", "program": "dft", "energy_above_hull_meV_per_atom": 10, "magnetic_order": "none"}, "notes_on_the_results": {"notes": ["A separate calculation of its harmonic spectrum, by frozen waves, found no imaginary mode at its own wavevectors."]}, "run_times": {"this_property": ["r²SCAN relaxation in a fixed cell, 7 runs (20 atoms, 168 k-points): from 12 s to 32 s (both of those: 6 steps) on 16 vCPUs, summing to 2.4 min.", "r²SCAN DFPT Γ-point phonons with their ground state, 3 runs (20 atoms, 45 k-points): 16 to 29 s each on 16 vCPUs, summing to 74 s.", "Together these used 57 vCPU-minutes."]}}